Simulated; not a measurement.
{"formula": "Pu2Rh3Si", "space_group": "R-3m", "property": "relaxed structure and formation energy", "method": {"name": "r²SCAN", "program": "dft", "known_error": "On compounds of Pa to Cm in our tests, with or without rVV10, it missed over 50 measured formation enthalpies by 0.07 to 0.08 eV per atom and 147 volumes by 2.2% on average."}, "notes": ["A learned potential took the relaxation's first steps, and DFT finished it. No distortion of lower symmetry was looked for, except any that an order of spins or orbitals brings, so the crystal may be unstable against one.", "The values with spin–orbit coupling rest on a further run, with no atom moved and the spins started along c. All the others leave it out. With Pa to Cm we haven't tested the coupling's effect on the formation energy against measurement, and it can differ much between functionals and between programs.", "The hull is built from a list of measured and predicted phases of these elements, in the same method. Most of those were relaxed by a learned potential and then loosely by DFT, which in a few left the potential's cell as it was.", "In our tests the cohesive energies of 22 transition metals missed by 0.4 eV per atom on average, and a compound carries its elements' errors in proportion.", "In our tests the cohesive energies of Th to Cm missed by up to 1 eV per atom.", "The density takes Pu's mass number as 244.", "The states at the Fermi level are averaged over about 0.1 eV.", "Our list of phases has no other structure of this formula, so none was compared.", "A partly filled 5f shell has several states in r²SCAN, and a calculation can end in one that is up to 0.1 eV per atom above the lowest, with another gap and another ranking of the magnetic orders. In our tests, r²SCAN's volumes for metals with moments on plutonium ran from 6% too small to 10% too large.", "The moments on plutonium are the spins alone, without the orbital moment, which opposes the spin and is usually as large or larger. The real moments on plutonium, and their order, may be quite different, and in many such metals they vanish. With five 5f electrons plutonium's real moment is about 1 μB at most, and with six it is zero, so a larger spin here doesn't mean a larger real moment.", "Plutonium has no stable isotope, so this crystal is radioactive.", "DFT can miss strong correlation in the 5f bands of plutonium, so the real states at the Fermi level may be quite different.", "r²SCAN can give a metal moments that are too large, or that the real one lacks, and can choose the wrong order."], "caution": "Some of these results are doubtful; see the notes after them.", "structure": {"cell": {"a": 5.594, "c": 11.418}, "sites": [["Pu", "6c", 0, 0, 0.3785], ["Rh", "9d", 0.5, 0, 0.5], ["Si", "3a", 0, 0, 0]], "relaxed_in": "r²SCAN", "before_relaxation": {"source": "a calculated one from the Alexandria database", "space_group": "R-3m", "cell": {"a": 5.553, "c": 11.698}, "sites": [["Pu", "6c", 0, 0, 0.3768], ["Rh", "9d", 0.5, 0, 0.5], ["Si", "3a", 0, 0, 0]]}}, "values": {"formation_energy_eV_per_atom": -0.895, "energy_above_hull_meV_per_atom": 0, "cohesive_energy_eV_per_atom": 5.47, "band_gap_eV": 0.0, "states_at_fermi_level_per_eV_per_atom": 0.75, "unenhanced_sommerfeld_coefficient_mJ_per_K2_per_mol_of_atoms": 1.77, "density_g_per_cm3": 13.28, "volume_Å3_per_atom": 17.19, "magnetic_order": "antiferromagnetic", "kind_of_order_is_decided_in_this_method": true, "net_moment_μB_per_formula_unit": 0.0, "formation_energy_with_spin_orbit_eV_per_atom": -0.916, "band_gap_with_spin_orbit_eV": 0.0, "states_at_fermi_level_with_spin_orbit_per_eV_per_atom": 0.75, "dimensions_of_bonding": 3, "is_polar": false, "nearest_neighbours_Å": {"Rh–Si": 2.5, "Pu–Pu": 2.78}, "neighbours": {"Pu": "4 Pu (1 at 2.78 and 3 at 3.39 Å), 9 Rh (3 at 2.91 and 6 at 3.12 Å) and 3 Si at 3.27 Å", "Rh": "2 Si at 2.50 Å (180° apart), 4 Rh at 2.80 Å and 6 Pu (2 at 2.91 and 4 at 3.12 Å)", "Si": "6 Rh at 2.50 Å and 6 Pu at 3.27 Å [icosahedron]"}, "lowest_mixture_of_other_formulas": [{"formula": "PuRh2Si", "space_group": "Cmcm", "share_of_atoms": 0.667, "formation_energy_eV_per_atom": -0.956, "structure_is_by_analogy": true}, {"formula": "PuRh", "space_group": "Cmcm", "share_of_atoms": 0.333, "formation_energy_eV_per_atom": -0.628, "structure_is_by_analogy": true}], "energy_above_that_mixture_meV_per_atom": -48}, "notes_on_the_results": {"notes": ["The formation energy is relative to distorted δ-Pu (not its usual form, antiferromagnetic in r²SCAN, unlike the real metal), fcc Rh and diamond Si.", "The relaxed crystal is itself among the listed phases, one from Alexandria.", "In its magnetic order, a distortion strains the crystal by up to 0.8% and shifts atoms by up to 0.03 Å, which is averaged out in the structure that is given."]}, "run_times": {"relaxation_and_ground_state": ["The learned potential PET-OMat, first guess at the structure, which DFT may not use (6 atoms): 6 s on 4 vCPUs (Intel Xeon).", "r²SCAN single point, 8 runs (spin-polarised): from 19 s (6 atoms, 400 k-points, light settings) to 2.3 min (6 atoms, 10×10×10 k-mesh) on 4 vCPUs (Intel Xeon), summing to 7.1 min.", "r²SCAN single point, 10 runs (spin-polarised): from 15 s (24 atoms, 100 k-points, light settings) to 4.0 min (12 atoms, 216 k-points, light settings) on 16 vCPUs, summing to 14 min.", "r²SCAN relaxation, 3 runs (spin-polarised): from 75 s (6 atoms, 500 k-points, 6 steps) to 10 min (12 atoms, 200 k-points, 9 steps) on 16 vCPUs (Intel Xeon), summing to 17 min.", "r²SCAN single point with band energies (12 atoms, 420 k-points, bands at 316 k-points, spin-polarised): 3.6 min on 16 vCPUs (Intel Xeon).", "r²SCAN single point with density of states (12 atoms, 90 k-points, 720-point k-mesh for the density of states, spin-polarised): 31 s on 16 vCPUs (AMD EPYC).", "r²SCAN+SOC single point with density of states (12 atoms, 90 k-points, 720-point k-mesh for the density of states): 10 min on 16 vCPUs (Intel Xeon).", "Together these used 12 vCPU-hours."]}}